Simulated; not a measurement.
{"material": "amorphous La₆₃Nb₃₇ oxide", "nominal_atomic_percent": {"La": 21.95, "Nb": 12.89, "O": 65.16}, "how_its_cells_were_made": "The learned potential PET-MAD-S 1.6 cooled 6 melts of about 100 atoms (starting temperature 3900 to 4300 K) at 86 to 94 K/ps, with its pressure corrected to DFT's, to 45% of their starting temperature, and then to 300 K in a few ps. VASP, in r²SCAN+rVV10 without spin, then relaxed each glass's atoms and volume at 0 K. Springs kept the hot anions from pairing. So fast a quench leaves more disorder than a real glass has, and the composition may really crystallise or unmix.", "cell": "Number 1 of 6. One cell's values scatter about the glass's.", "atoms_in_the_cell": {"La": 23, "Nb": 13, "O": 67}, "structure": {"method": "A learned potential's quench, last relaxed in r²SCAN+rVV10 by our DFT code.", "cubic_cell_side_angstrom": 11.652, "positions_angstrom": {"La": [[7.11, 5.91, 6.66], [11.12, 0.63, 6.59], [9.46, 0.49, 2.47], [4.47, 0.49, 6.92], [9.73, 9.04, 8.33], [5.29, 0.08, 2.22], [10.3, 0.61, 10.17], [1.83, 6.79, 3.36], [4.46, 8.52, 8.37], [10.61, 4.14, 8.04], [10.32, 8.81, 4.51], [3.42, 4.93, 6.16], [3.12, 3.81, 1.1], [1.27, 0.36, 1.45], [7.34, 8.52, 2.37], [10.91, 3.57, 0.35], [7.76, 6.84, 10.39], [1.4, 9.8, 9.83], [0.52, 3.28, 4.03], [7.44, 10.94, 5.39], [4.07, 7.62, 0.33], [1.91, 2.8, 9.06], [6.73, 4.71, 1.63]], "Nb": [[10.1, 6.4, 1.99], [5.6, 2.98, 4.47], [8.86, 3.02, 4.55], [3.66, 0.53, 10.7], [1.77, 10.98, 4.59], [6.53, 10.15, 10.48], [0.97, 7.36, 7.31], [7.22, 1.72, 11.21], [5.16, 8.42, 4.99], [11.32, 9.01, 0.94], [7.66, 2.38, 7.76], [0.76, 6.27, 10.35], [5.09, 4.13, 9.83]], "O": [[11.45, 5.15, 2.47], [3.03, 6.08, 1.61], [2.17, 11.59, 6.26], [10.94, 7.67, 6.55], [8.84, 2.56, 10.96], [3.49, 0.94, 0.96], [6.4, 6.85, 1.03], [0.42, 0.59, 4.12], [6.15, 9.89, 0.77], [10.07, 4.05, 5.47], [4.18, 2.53, 5.64], [1.43, 4.6, 10.98], [0.05, 7.01, 0.29], [2.28, 4.57, 4.13], [4.0, 7.79, 3.72], [6.81, 0.81, 7.07], [7.42, 3.79, 3.58], [4.49, 5.29, 11.14], [9.13, 1.18, 4.95], [3.69, 10.27, 10.51], [5.79, 10.42, 8.78], [5.59, 0.42, 11.09], [10.67, 5.45, 10.01], [1.19, 2.7, 1.83], [9.51, 10.23, 6.3], [0.61, 2.68, 6.9], [8.15, 9.2, 10.23], [8.63, 10.18, 3.5], [1.51, 9.33, 0.71], [4.94, 3.17, 2.72], [6.19, 3.36, 11.51], [8.32, 4.2, 7.93], [3.07, 11.2, 3.3], [11.43, 7.81, 2.7], [4.9, 7.12, 6.54], [7.41, 1.2, 1.36], [6.21, 5.44, 9.04], [9.89, 2.81, 2.97], [0.03, 7.88, 9.11], [5.75, 8.23, 10.28], [9.42, 1.73, 7.96], [10.8, 1.15, 0.72], [4.87, 9.85, 6.24], [11.39, 2.66, 9.79], [3.38, 0.88, 8.8], [5.46, 4.81, 5.11], [1.91, 6.72, 5.82], [7.28, 3.1, 5.95], [9.03, 5.25, 0.87], [6.19, 1.11, 4.25], [11.36, 10.99, 8.44], [1.13, 5.64, 8.21], [3.87, 4.1, 8.37], [5.82, 9.88, 3.73], [7.91, 0.12, 10.28], [1.01, 9.32, 4.7], [2.42, 7.38, 10.24], [6.95, 7.83, 4.92], [9.42, 8.07, 1.03], [2.16, 8.77, 7.72], [8.2, 7.28, 8.14], [1.65, 0.47, 10.75], [11.09, 10.39, 2.21], [10.88, 9.93, 11.01], [9.02, 6.76, 3.43], [3.73, 2.67, 10.63], [6.42, 2.53, 9.19]]}}, "density": {"method": "The volume that VASP's r²SCAN+rVV10 gave after the learned potential's quench.", "known_error": "It was 4% from the measured density (root mean square) in 45 oxide glasses and dense films.", "g_per_cm3": 5.75}, "thermal_conductivity": {"method": "Calculated by the harmonic theory of Allen and Feldman, in r²SCAN+rVV10 without spin, by our plane-wave PAW DFT code. That relaxed the cell's atoms again at its volume, to 0.003 eV/Å, and found its force constants by perturbation theory, at 500 eV and Γ. They were interpolated to 4×4×4 wavevectors, with the long-ranged forces of the Born charges. A mode's diffusivity sums its couplings to the others by the heat flux, and we gave that sum's delta function a Gaussian's standard deviation of 0.89 meV, which is four spacings of the lower half of the modes. The modes have Bose–Einstein statistics, and the structure is frozen at every temperature. Anharmonicity, the long free paths of sound waves, any electrons' heat and a film's interfaces are left out.", "known_error": "It usually reads low, and it failed its check on films. For about 55 bulk oxide glasses at room temperature, it gave a median 0.8 of the measured value, and 0.65 to 1.1 for eight in ten. About a quarter of those were measured as diffusivities, which we multiplied by our own heat capacities. For 19 oxide and nitride films the median was 0.8 too, but that range was 0.5 to 1.6, and it predicted the changes between one laboratory's films no better than assuming none. In–Zn and In–Ga–Zn oxides read 0.45 to 0.75, and no oxide of Hf or Zr could be checked. Other temperatures are nearly unchecked, and the cold values can be much lower still, as Si₃N₄'s was at 100 K.", "cautions": ["Some of these results are doubtful; see the notes after them."], "at_300_k_w_per_m_k": 0.689, "along_x_y_and_z_at_300_k_w_per_m_k": [0.692, 0.672, 0.703], "by_temperature_w_per_m_k": {"100 K": 0.375, "150 K": 0.497, "200 K": 0.584, "250 K": 0.646, "300 K": 0.689, "400 K": 0.743, "500 K": 0.773, "600 K": 0.791}, "notes_on_the_results": {"cautions": ["In this cell, some interpolated modes away from Γ are imaginary, and are left out."]}}, "dielectric_response": {"method": "Perturbation theory in r²SCAN+rVV10 by our DFT code, on a shifted 2×2×2 mesh, with the ions' part from the harmonic modes at Γ. One soft mode can dominate that part in a cell.", "known_error": "These weren't themselves checked against measurements. In 356 oxide cells both constants were a median 2% above those of a method in VASP, whose static constant erred by about 25% against measured oxides. That one was 1.6 to 1.8 times too high for five of nine films with much La or Zr, and only 0.4 to 0.6 of the four highest measured constants, those of Nb₂O₅, SrTa₂O₆, LaLuO₃ and a bismuth borate.", "electronic_dielectric_constant": 4.33, "static_dielectric_constant": 23.5, "mean_born_charges_e": {"La": 4.28, "Nb": 5.44, "O": -2.53}}, "run_times": ["r²SCAN+rVV10 relaxation, perturbation theory with a field and Allen–Feldman sums in our DFT code (103 atoms): 742 s on 16 vCPUs (AMD EPYC)."]}